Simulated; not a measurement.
{"title": "Diffusion of Ru through V₂AlC, by Al vacancies", "series": ["Guests in V₂AlC, on the Al site", "Ru in conducting carbides, on a metal's site"], "method": "Plane-wave PAW DFT in our DFT code, in a neutral periodic cell of the ideal crystal, of fixed size, at 0 K, with no zero-point energy or spin–orbit coupling. The learned potential PET-OMat-S 1.0 proposed starting structures, and gives none of the values. r²SCAN relaxed them with quicker settings: a 2×2×2 k-mesh, a smearing of 0.2 eV, coarser grids, larger cores for a host's late metals, and plane waves that fade out around 390 eV. r²SCAN's energies are single points at those structures, on a 6×6×5 mesh (interpolated from a coarser one) with that cutoff at 450 eV and a search for lower electronic and magnetic states, and are extrapolated from a smearing of 0.1 eV to none. PBEsol, RPBE and optB86b-vdW gave single points on the coarse mesh, with spin only where r²SCAN has moments and with those structures stretched to each one's own lattice, and take r²SCAN's correction for the mesh. HSE06 did likewise at r²SCAN's lattice, for r²SCAN's lowest form and highest saddle alone, though a hybrid on so coarse a mesh is unreliable in a conductor.", "search": "The potential found 11 forms and tried 47 paths between them. r²SCAN then made 14 relaxations, screened the saddles that could matter by single points, and made 4 climbing-image elastic bands, from bent starts. No saddle's vibrations were calculated. The search allows one vacancy, within 5.7 Å of the guest, and at most one host atom on a wrong site, so it leaves out clusters of vacancies. This is diffusion through the perfect lattice, while in a real film grain boundaries are often much faster.", "definitions": "The migration barrier is the highest saddle of the lowest path found on which the guest can travel without end, over the defect's lowest form. The pair has to travel as a whole, so the vacancy must also get round the guest, or leave it and come back. A binding energy is positive where the two attract. The activation energies are the highest saddle over the lone guest on its site, with and without the cost of making the vacancy, and hold at low temperature while few guests are paired. But where a vacancy costs less than the binding energy, most guests on these sites are paired in equilibrium, so the one with equilibrium vacancies counts from the pair, and equals the migration barrier. Clusters aren't allowed for. A guest that prefers another sort of site has to pay that difference too. A removed host atom joins its own pure element (body-centred cubic V; face-centred cubic Al; diamond), so energies for different sites aren't for one equilibrium. A relaxation volume is by how much the defect would swell the crystal at a fixed shape (which the bulk modulus also assumes), and directions are on the conventional cell's three axes.", "known_errors": "Against measurements, the main method's activation energies with equilibrium vacancies, taken at a pure element's chemical potential or midway between the two and not at these records' narrower limits, were 51% off on average (2.25 eV, and at worst 101% too high, for Mo in MoSi₂) for 10 cases in TiC, ZrC, NbC, NiAl, MoSi₂, TiSi₂, CoSi₂ and TiN, and 9 were too high. That misses our mark for the values. The other functionals erred alike. The cell's size and the search's limits explain a part. The rest, which wasn't tested, is probably that real samples are off stoichiometry, and diffuse by clusters of defects or along boundaries. So diffusion in a real film may be many decades faster. The barrier wasn't checked apart from the other terms. In tests, a final mesh 1.6 times as dense moved 9 barriers by 0.01 eV on average (0.4% of their size, and 0.03 eV at most), and 21 vacancies' formation energies by 0.03 eV on average (1.4% of their size, and 0.13 eV at most). Cells of twice the size moved 14 barriers by 0.09 eV on average (3.0% of their size, and 0.39 eV at most), and 12 vacancies' formation energies by 0.07 eV on average (2.3% of their size, and 0.29 eV at most). VASP in our DFT code's place moved 7 barriers by 0.01 eV on average (0.3% of their size, and 0.02 eV at most), and 4 vacancies' formation energies by 0.01 eV on average (0.3% of their size, and 0.02 eV at most). The search can miss a lower path or form. Of 53 routes that a test searched again, twice as hard and with other potentials, 4 ended with a saddle or a resting form over 0.1 eV lower, and 2 with one that much higher, by up to 23% of the barrier. Binding energies are less sure in proportion. The denser mesh moved 7 of them by 0.03 eV on average (9% of their size, and 0.06 eV at most), and the larger cells moved 10 by 0.04 eV (10%, and 0.14 eV at most).", "host": {"name": "V₂AlC", "structure": "layered MAX phase", "space_group": "P6_3/mmc (194)", "r²SCAN lattice constants, Å": [2.886, 2.886, 13.119], "r²SCAN bulk modulus, GPa": 185, "supercell": "128 sites, at least 11.54 Å from their images", "formation energy, eV per atom": {"r²SCAN": -0.62, "PBEsol": -0.58, "RPBE": -0.56, "optB86b-vdW": -0.57}}, "values": {"migration barrier, eV": {"r²SCAN": 1.13, "PBEsol": 1.11, "RPBE": 1.02, "optB86b-vdW": 1.03, "HSE06": 1.24}, "vacancy's formation energy, eV": {"against pure Al": {"r²SCAN": 2.98, "PBEsol": 2.94, "RPBE": 2.66, "optB86b-vdW": 2.86}}, "activation energy with equilibrium vacancies, eV": {"against pure Al": {"r²SCAN": 4.15, "PBEsol": 4.11, "RPBE": 3.75, "optB86b-vdW": 3.95}}, "binding energy of the lowest pair, eV": {"r²SCAN": -0.04, "PBEsol": -0.06, "RPBE": -0.06, "optB86b-vdW": -0.06}, "activation energy at a fixed concentration of vacancies, eV": {"r²SCAN": 1.17, "PBEsol": 1.17, "RPBE": 1.09, "optB86b-vdW": 1.09}, "r²SCAN binding energy of a pair 5.0 Å apart, eV": -0.04, "the path's highest hop that moves the guest": {"in which": "the guest moves 3.0 Å", "its top over the lowest pair, eV": {"r²SCAN": 1.13, "PBEsol": 1.11, "RPBE": 1.02, "optB86b-vdW": 1.03, "HSE06": 1.24}}, "directions": "That barrier is for travel within the (0 0 1) plane or any equivalent. No way in all three dimensions was established. A vacancy that goes further than 5.7 Å from the guest wasn't tried, and might open more directions at that barrier.", "agreement": "r²SCAN, PBEsol, RPBE and optB86b-vdW put the migration barrier from 1.02 to 1.13 eV, a spread of 10% of r²SCAN's value."}, "rates": {"about": "Each is log₁₀ of a rate in s⁻¹, as ν exp(−E/kT) with that functional's energy. ν is 2.4 THz, the frequency in a sine-shaped well of the limiting hop's r²SCAN height, length and mass. That leaves out the entropy and the number of equivalent hops, which can add two or more decades, and an error of 0.1 eV is 0.75 decades at 400 °C.", "one pair's passages over the highest saddle": {"100 °C": {"r²SCAN": -2.9, "PBEsol": -2.6, "RPBE": -1.4, "optB86b-vdW": -1.5}, "400 °C": {"r²SCAN": 3.9, "PBEsol": 4.1, "RPBE": 4.7, "optB86b-vdW": 4.7}, "800 °C": {"r²SCAN": 7.1, "PBEsol": 7.2, "RPBE": 7.6, "optB86b-vdW": 7.5}}}, "the lowest form, in r²SCAN": {"form": "The guest is on a site of Al, 0.02 Å from its centre. Empty site: Al (5.0 Å from the guest).", "guest's nearest atoms' distances, Å": {"V": [2.71, 2.71, 2.74, 2.74, 2.74, 2.74], "Al": [2.8, 2.8, 2.83, 2.83, 2.83, 2.83]}, "guest's moment, μB": 0.0, "relaxation volume, Å³": -1.1, "atoms around the guest (x y z from it, Å)": "V 1.41 0.81 2.17; V 1.41 0.81 -2.17; V -1.44 0.81 2.18; V -0.02 -1.66 2.18; V -0.02 -1.66 -2.18; V -1.44 0.81 -2.18; Al -1.40 2.42 0.00; Al 1.39 -2.42 0.00; Al -1.43 -2.44 0.00; Al -2.83 -0.02 0.00; Al 2.83 0.03 0.00; Al 1.44 2.44 0.00"}, "the highest saddle, in r²SCAN": {"on a hop in which": "the guest moves 3.0 Å", "guest's nearest atoms' distances, Å": {"V": [2.38, 2.38, 2.99, 2.99, 2.99, 2.99], "Al": [2.48, 2.62]}, "guest's moment, μB": 0.0, "relaxation volume, Å³": -1.3, "atoms around the guest (x y z from it, Å)": "V 0.00 1.00 2.16; V 0.00 1.00 -2.16; Al 0.01 -2.48 0.00; Al 0.00 2.62 0.00; V -1.42 -1.51 2.15; V 1.42 -1.51 2.15; V -1.42 -1.51 -2.15; V 1.42 -1.51 -2.15; C 0.00 -0.67 3.29; C 0.00 -0.67 -3.29"}, "path": {"about": "Energies here are r²SCAN's with the quicker settings, over form A, which is the lowest with the final ones. These hops can be repeated without end, and each round advances the guest by 2.5 Å along [1 -1 0] on average.", "forms": {"A": {"energy, eV": 0.0, "form": "The guest is on a site of Al, 0.02 Å from its centre. Empty site: Al (5.0 Å from the guest)."}, "B": {"energy, eV": 0.0, "form": "The guest is on a site of Al, 0.09 Å from its centre. Empty site: Al (2.9 Å from the guest)."}}, "hops": [{"from": "A", "to": "B", "in which": "an atom of Al moves 2.79 Å", "top, eV": 0.92}, {"from": "B", "to": "B", "in which": "the guest moves 3.0 Å", "top, eV": 1.11}, {"from": "B", "to": "B", "in which": "an atom of Al moves 2.5 Å", "top, eV": 0.38}, {"from": "B", "to": "A", "in which": "an atom of Al moves 2.79 Å", "top, eV": 0.92}]}, "run_times": ["r²SCAN relaxation of the perfect supercell, in our DFT code (128 atoms): 65 s on 16 vCPUs (AMD EPYC).", "r²SCAN single points at the full cutoff, on the fine mesh with a search for lower electronic states, and on the coarse mesh, in our DFT code, 7 runs (127 to 128 atoms): 948 to 1,188 s each on 16 vCPUs (AMD EPYC).", "single points in PBEsol, RPBE, optB86b-vdW, in our DFT code, 4 runs (127 to 128 atoms): 137 to 875 s each on 8 vCPUs (AMD EPYC, Intel Xeon).", "relaxations of a reference crystal or molecule in each functional, in our DFT code, 10 runs (1 to 8 atoms): 5 to 43 s each on 8 vCPUs (AMD EPYC).", "a search for forms and paths with the learned potential PET-OMat-S 1.0, which only proposes structures (127 atoms): 736 s on 8 vCPUs (AMD EPYC).", "a stretch of the search for the lowest path, which is many r²SCAN relaxations and elastic bands, in our DFT code (127 atoms): 2,927 s on 16 vCPUs (AMD EPYC).", "single points in HSE06, in our DFT code (127 atoms): 49 s on one H200.", "a search for single sites' forms with the learned potential PET-OMat-S 1.0, which only proposes structures, 2 runs (127 to 128 atoms): 88 to 288 s each on 4 vCPUs (AMD EPYC).", "r²SCAN relaxations of one site, in our DFT code, 2 runs (127 to 128 atoms): 174 to 292 s each on 8 vCPUs (AMD EPYC)."]}